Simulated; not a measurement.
{"formula": "SrSn4Te5", "space_group": "Immm", "property": "Seebeck coefficient against doping and temperature", "of": {"carriers": "holes"}, "method": {"name": "Boltzmann equation at a constant relaxation time, on HSE06's bands with spin–orbit coupling, as our own script fitted them to its levels and r²SCAN's", "program": "The DFT code and BoltzTraP2 26.3.1", "known_error": "In our tests on 16 doped crystals with gaps under 1 eV in r²SCAN, it missed 66 measured coefficients by 20 μV/K in the median, and nine in ten by under 70. Our checks add no k-points between the lines that a note describes, so a value can occasionally be off by several times what they show, above all where many bands cross near an edge, as in a supercell."}, "notes": ["Each mass is that of one parabolic band with as many holes and the same conductivity or Seebeck coefficient. Those are of the holes alone, and count the undoped crystal's own among them.", "The values without an axis are for grains of all orientations side by side.", "While one sign of carrier conducts, the coefficient depends on how the relaxation time changes with energy, and not on its length. The second set of values has scattering in proportion to the density of states, which in doped crystals missed measurements by more, nearly always falling short, and sometimes had the wrong sign.", "Doping only moves the Fermi level in the static crystal's bands, which is crude at 10²¹ per cm³. Phonon drag and polarons are left out, and whether the crystal can be so doped or so heated isn't calculated.", "The remaining notes are on the crystal's structure and ground state.", "The ground state's two gaps alone don't show whether spin–orbit coupling has inverted the bands.", "Without spin–orbit coupling, a narrow gap in r²SCAN+rVV10 of a compound of Sb, Te, Hg or Tl can be too wide as well as too narrow.", "With spin–orbit coupling a gap in r²SCAN+rVV10 is usually too narrow, unless the bands are inverted, so it needn't be nearer the real one than the gap without."], "caution": "Some of these results are doubtful; see the notes after them.", "values": {"net_doping_per_cm3": [1e+18, 1e+19, 1e+20, 1e+21], "seebeck_coefficient_microvolt_per_K": {"300 K": [258, 117, 93, 26], "600 K": [420, 261, 162, 60], "900 K": [160, 350, 217, 90]}, "seebeck_coefficient_with_scattering_by_density_of_states_microvolt_per_K": {"300 K": [189, 41, -14, 3], "600 K": [292, 116, 3, 4], "900 K": [202, 189, 47, 7]}, "seebeck_coefficient_by_axis_microvolt_per_K": {"a": {"300 K": [258, 115, 90, 17], "600 K": [414, 250, 154, 52], "900 K": [222, 343, 208, 87]}, "b": {"300 K": [259, 121, 99, 30], "600 K": [430, 274, 169, 59], "900 K": [123, 356, 222, 83]}, "c": {"300 K": [255, 108, 77, 33], "600 K": [400, 238, 153, 81], "900 K": [170, 343, 223, 126]}}, "conductivity_over_relaxation_time_1e18_per_ohm_m_s": {"300 K": [0.27, 2.2, 15, 83], "600 K": [0.2, 1.8, 13, 78], "900 K": [0.41, 1.4, 11, 72]}, "conductivity_over_relaxation_time_by_axis_1e18_per_ohm_m_s": {"a": {"300 K": [0.3, 2.5, 15, 74], "600 K": [0.21, 1.9, 13, 70], "900 K": [0.38, 1.4, 11, 65]}, "b": {"300 K": [0.39, 3.2, 25, 140], "600 K": [0.29, 2.7, 22, 130], "900 K": [0.68, 2.2, 19, 120]}, "c": {"300 K": [0.13, 1.0, 4.9, 30], "600 K": [0.084, 0.73, 4.6, 29], "900 K": [0.15, 0.53, 4.1, 29]}}, "undoped_seebeck_coefficient_microvolt_per_K": {"300 K": 145, "600 K": 52, "900 K": 16}, "undoped_seebeck_coefficient_with_scattering_by_density_of_states_microvolt_per_K": {"300 K": 420, "600 K": 244, "900 K": 146}, "undoped_seebeck_coefficient_by_axis_microvolt_per_K": {"a": {"300 K": 270, "600 K": 162, "900 K": 95}, "b": {"300 K": 57, "600 K": -19, "900 K": -29}, "c": {"300 K": 161, "600 K": 84, "900 K": 30}}, "undoped_conductivity_over_relaxation_time_1e18_per_ohm_m_s": {"300 K": 9.1e-05, "600 K": 0.034, "900 K": 0.38}, "undoped_conductivity_over_relaxation_time_by_axis_1e18_per_ohm_m_s": {"a": {"300 K": 9.1e-05, "600 K": 0.032, "900 K": 0.34}, "b": {"300 K": 0.00014, "600 K": 0.055, "900 K": 0.65}, "c": {"300 K": 4.2e-05, "600 K": 0.014, "900 K": 0.14}}, "undoped_carriers_of_each_sign_per_cm3": {"300 K": 190000000000000.0, "600 K": 9.7e+16, "900 K": 1.5e+18}, "fermi_level_below_the_valence_band_top_eV": {"300 K": [-0.01, 0.09, 0.23, 0.45], "600 K": [-0.1, 0.03, 0.19, 0.43], "900 K": [-0.19, -0.06, 0.14, 0.41]}, "conductivity_mass_in_electron_masses": {"300 K": [0.1, 0.13, 0.19, 0.34], "600 K": [0.15, 0.16, 0.21, 0.36], "900 K": [0.2, 0.21, 0.25, 0.39]}, "seebeck_mass_in_electron_masses": {"300 K": [0.16, 0.2, 0.72, 0.87], "600 K": [0.3, 0.37, 0.74, 1.0], "900 K": [0.56, 0.6, 0.8, 1.1]}, "highest_power_factor_over_relaxation_time_1e10_W_per_m_K2_s": {"300 K": 16, "600 K": 43, "900 K": 70}, "doping_at_that_power_factor_per_cm3": {"300 K": 3e+20, "600 K": 3e+20, "900 K": 4e+20}, "seebeck_coefficient_at_that_power_factor_microvolt_per_K": {"300 K": 69, "600 K": 115, "900 K": 141}, "with_a_coefficient_of_at_least_100_microvolt_per_K": {"highest_power_factor_over_relaxation_time_1e10_W_per_m_K2_s": {"300 K": 9.1}, "doping_at_that_power_factor_per_cm3": {"300 K": 6e+19}, "seebeck_coefficient_at_that_power_factor_microvolt_per_K": {"300 K": 100}}, "gap_of_these_bands_eV": 0.48}, "structure": {"cell": {"a": 4.526, "b": 6.401, "c": 22.737}, "sites": [["Sr", "2a", 0, 0, 0], ["Sn", "4i", 0, 0, 0.2024], ["Sn", "4i", 0, 0, 0.3989], ["Te", "2d", 0.5, 0, 0.5], ["Te", "4j", 0.5, 0, 0.1054], ["Te", "4j", 0.5, 0, 0.3013]], "relaxed_in": "r²SCAN+rVV10", "starting_structure": "a calculated one from the Alexandria database"}, "ground_state": {"method": "r²SCAN+rVV10", "program": "dft", "energy_above_hull_meV_per_atom": 28, "magnetic_order": "none"}, "notes_on_the_results": {"notes": ["The bands are r²SCAN's, corrected by a fit to HSE06's own levels at 36 k-points. Near the edges the fit misses a point that is left out of it by about 5 meV, on average.", "The bands have a gap of 0.48 eV.", "Within 0.3 eV of their top, the valence bands have maxima at a point near k = (0, 0.45, 0) (2 valleys), at the zone-boundary point k = (0.5, 0.5, 0.5) (2 valleys, 0.17 eV lower), at Γ (one valley, 0.23 eV lower) and at a point near k = (0.17, 0.37, 0.99) (4 valleys, 0.28 eV lower). Here k is in the reciprocal axes of the conventional cell. Valleys with a barrier of under 15 meV between them count as one. Where two bands cross, the interpolation can make the crossing look like a valley.", "The sums count the calculated bands' states within 1.2 eV of the band edges, with BoltzTraP2's limit on the Fermi function's argument (fd._FD_XMAX) set to 60. For the second set, our script finds the mean squared velocity at each energy in bins of 0.005 meV, on up to eight randomly shifted k-meshes.", "BoltzTraP2 interpolated the bands from 1,894 k-points that symmetry leaves distinct, and misses further points near the edges by about 1 meV. The crystal's lattice planes lie up to 11.4 Å apart, so each k-point near a band edge was put on a line of 16 across the zone, at right angles to those planes. As a check, the sums were repeated with lines of half as many, and with a Fourier series that is smoother from one line to the next, each time with other random shifts. That changes the given tables of Seebeck coefficients and conductivities by 2% or less, with a coefficient's size taken as at least 86 μV/K and at most 500.", "The undoped crystal's own electrons and holes change the coefficient by 10 μV/K or more up to 10¹⁹ per cm³ at 900 K, and the second set's often at heavier doping and lower temperature too. Those values hang on the gap, and on giving electrons and holes the same relaxation time.", "The undoped values hang on the gap, and the coefficient above all on the assumption that electrons and holes have the same relaxation time. At 300 and 600 K they hold only for a perfect crystal, since a real one's defects can outnumber so few carriers.", "The highest power factor is sought among the dopings of 10¹⁷ to 10²¹ per cm³ that give the coefficient the carriers' own sign, and leave the Fermi level within 0.5 eV of the gap. At 300 K its coefficient is under 100 μV/K in size, so the carriers' own conduction of heat would leave a poor thermoelectric."]}, "run_times": {"this_property": ["r²SCAN single point, 2 runs (10 atoms): 9 s (25 k-points) and 20 s (120 k-points) on 4 vCPUs (AMD EPYC).", "r²SCAN single point with band energies, 3 runs (10 atoms, 80 k-points): from 11 s (bands at 64 k-points) to 13 s (bands at 78 k-points) on 16 vCPUs (AMD EPYC), summing to 36 s.", "r²SCAN single point with band energies (10 atoms, 80 k-points, bands at 17 k-points): 19 s on 4 vCPUs (AMD EPYC).", "r²SCAN+SOC single point with band energies, 11 runs (10 atoms, 64 k-points): from 8 s (bands at 6 k-points) to 51 s (bands at 87 k-points) on 16 vCPUs, summing to 6.5 min.", "Gaussian-process model of a hybrid's correction to the bands, 3 runs: 2 s each on 4 vCPUs (AMD EPYC), summing to 6 s.", "HSE06+SOC single point with band energies, 3 runs (10 atoms, 15 k-points, light settings): from 91 s (bands at 12 k-points) to 1.7 min (bands at 9 k-points) on 32 vCPUs (Intel Xeon), summing to 4.8 min.", "r²SCAN+SOC single point with band energies, 14 runs (10 atoms, 64 k-points): from 54 s (bands at 96 k-points) to 4.2 min (bands at 97 k-points) on 16 vCPUs (Intel Xeon), summing to 25 min.", "BoltzTraP2, band interpolation and Boltzmann transport, 3 runs (10 atoms, 10 bands): from 31 s to 52 s (both of those: 1,894 irreducible k-points) on 4 vCPUs (AMD EPYC), summing to 2.0 min.", "BoltzTraP2, band interpolation and search for valleys (10 atoms, 10 bands, 549 irreducible k-points): 10 s on 4 vCPUs (AMD EPYC).", "Together these used 11 vCPU-hours."]}}